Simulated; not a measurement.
{"formula": "CuIn2AsS2", "space_group": "I-4m2", "property": "band gap", "method": {"name": "HSE06, without phonons or spin–orbit coupling, but for the values that name the coupling", "program": "dft", "known_error": "In our tests on 80 compounds of Cu or Ag, HSE06 missed the measured gap by 0.35 eV on average, and was usually too narrow."}, "notes": ["The change that spin–orbit coupling makes to the gap is from HSE06 made self-consistent with it.", "The remaining notes are on the crystal's structure and ground state.", "r²SCAN puts Cu's and Ag's filled d levels too high, so such a compound's gap is typically 0.6 to 1.1 eV too narrow, and can close."], "structure": {"cell": {"a": 4.1, "c": 16.813}, "sites": [["Cu", "2a", 0, 0, 0], ["In", "4e", 0, 0, 0.3449], ["As", "2c", 0, 0.5, 0.25], ["S", "4f", 0, 0.5, 0.5676]], "relaxed_in": "r²SCAN", "starting_structure": "a calculated one, made by putting other elements into a structure from the Materials Project or the Crystallography Open Database and relaxing it with the learned potential PET-OMat"}, "values": {"band_gap_eV": 0.64, "gap_type": "direct", "valence_top_at": "Γ", "conduction_bottom_at": "Γ", "least_direct_gap_eV": 0.64, "band_gap_with_spin_orbit_eV": 0.63, "least_direct_gap_with_spin_orbit_eV": 0.63}, "ground_state": {"method": "r²SCAN", "program": "dft", "energy_above_hull_meV_per_atom": 34, "band_gap_eV": 0.0, "magnetic_order": "none"}, "notes_on_the_results": {"notes": ["The structure was relaxed as a metal's, since r²SCAN leaves it no gap."]}, "run_times": {"this_property": ["HSE06 single point with band energies, 2 runs (6 atoms, 147 k-points): 38 s (bands at 3 k-points) and 54 s (bands at 1 k-point) on 16 vCPUs.", "HSE06 single point (6 atoms, 147 k-points): 21 s on 16 vCPUs (AMD EPYC).", "r²SCAN+SOC single point with band energies (6 atoms, 243 k-points, with a search for the band edges over many further k-points): 75 s on 16 vCPUs (Intel Xeon).", "HSE06+SOC single point with band energies, 2 runs (6 atoms, 147 k-points): 3.2 min (bands at 2 k-points) and 3.4 min (bands at 3 k-points) on 16 vCPUs (AMD EPYC).", "Together these used 2.6 vCPU-hours."]}}